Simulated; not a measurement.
{"formula": "C8H18N3S3V", "space_group": "P2_1", "property": "orbital make-up of the electronic states", "method": {"name": "r²SCAN+rVV10, with Löwdin's projections of the states", "program": "our DFT code", "known_error": "In our tests on 61 crystals, our DFT code and VASP agreed within 0.05 eV on a centre and 1 point on a share nine times in ten, but another choice of orbitals often changes a share by 10 to 60% of itself, and typically moves a centre by 0.1 eV, or by 0.3 for an early metal's d and 0.7 for a metal's p."}, "notes": ["Our DFT code projects the states on free atoms' orbitals, made orthogonal by Löwdin's method, and our own script averages over energy, so counts and shares are approximate.", "A shell's centre is the mean energy of the middle 80% of its filled states, over all its element's atoms, and its marks are the means around their 10% and 90% points. Its count includes its share of the bonds, so a formally empty shell has one too.", "What a shell has below the lowest energy that is counted, as in the 2s bands of N, O and F, is left out, so its count can be short.", "Energies are from the valence-band top, and states are counted down to −12 eV. A shell may have gaps between its marks, so its centre is a mean and needn't be a level. Weight in a distant band can pull a mark far out, and the centre too.", "The shares of the highest filled and the lowest empty state are means over any states that are degenerate with them. Those within 0.3 eV can differ, since a flatter band nearby can outweigh that state.", "The rest of the states lies in shells that aren't named, such as most elements' outer s, or in no orbital, as between the atoms. Most metals' empty p shells aren't projected on, so their neighbours' counts and shares take in part of that weight.", "The remaining notes are on the crystal's structure and ground state.", "In a crystal of molecules, the gap in r²SCAN+rVV10 was typically 35 to 45% narrower than by G₀W₀ in our tests."], "values": {"filled_shells": {"N 2p": {"electrons_per_atom": 3.2, "centre_eV": -5.06, "lower_mark_eV": -8.5, "upper_mark_eV": -1.1}, "H 1s": {"electrons_per_atom": 0.7, "centre_eV": -6.05, "lower_mark_eV": -9.8, "upper_mark_eV": -3.0}, "V 3d": {"electrons_per_atom": 3.6, "centre_eV": -2.15, "lower_mark_eV": -6.5, "upper_mark_eV": -0.1}, "C 2p": {"electrons_per_atom": 2.9, "centre_eV": -5.99, "lower_mark_eV": -8.8, "upper_mark_eV": -3.6}, "S 3p": {"electrons_per_atom": 4.4, "centre_eV": -2.24, "lower_mark_eV": -5.1, "upper_mark_eV": -0.7}}, "shares_within_0.3_eV_of_the_valence_band_top_percent": {"N 2p": 43, "V 3d": 37, "H 1s": 7, "C 2p": 4, "S 3p": 4, "the rest": 4}, "shares_within_0.3_eV_of_the_conduction_band_bottom_percent": {"V 3d": 65, "S 3p": 16, "N 2p": 9, "C 2p": 2, "H 1s": 2, "the rest": 6}, "shares_of_the_highest_filled_state_percent": {"N 2p": 43, "V 3d": 35, "S 3p": 7, "H 1s": 6, "C 2p": 5, "the rest": 4}, "shares_of_the_lowest_empty_state_percent": {"V 3d": 67, "S 3p": 13, "N 2p": 9, "C 2p": 3, "H 1s": 2, "the rest": 6}}, "structure": {"cell": {"a": 7.282, "b": 11.413, "c": 7.49, "beta": 90.72}, "sites": [["N", "2a", 0.0656, 0, 0.2085], ["N", "2a", 0.277, 0.4874, 0.1967], ["N", "2a", 0.3617, 0.4842, 0.3514], ["H", "2a", -0.0233, 0.7475, 0.7572], ["H", "2a", 0.0974, 0.086, 0.4571], ["H", "2a", 0.0426, 0.2187, 0.6835], ["H", "2a", 0.1198, 0.5225, 0.5832], ["H", "2a", 0.1873, 0.8824, 0.3928], ["H", "2a", 0.1763, 0.8336, 0.1666], ["H", "2a", 0.1386, 0.3398, 0.57], ["H", "2a", 0.159, 0.7318, 0.6088], ["H", "2a", 0.216, 0.1458, 0.1243], ["H", "2a", 0.3454, 0.0429, 0.2522], ["H", "2a", 0.3633, 0.9118, -0.0072], ["H", "2a", 0.4109, 0.0554, 0.9207], ["H", "2a", 0.3777, 0.3022, 0.3476], ["H", "2a", 0.3638, 0.666, 0.359], ["H", "2a", 0.4139, 0.1021, 0.6215], ["H", "2a", 0.4048, 0.8734, 0.6556], ["H", "2a", 0.4649, 0.3703, 0.5458], ["H", "2a", 0.432, 0.5963, 0.5626], ["V", "2a", 0.1394, 0.4931, 0.0167], ["C", "2a", 0.0097, 0.5721, 0.6454], ["C", "2a", 0.101, 0.8789, 0.2712], ["C", "2a", 0.074, 0.3121, 0.6939], ["C", "2a", 0.0839, 0.6873, 0.7142], ["C", "2a", 0.2399, 0.0526, 0.1472], ["C", "2a", 0.3044, 0.9991, 0.9751], ["C", "2a", 0.4566, 0.376, 0.4001], ["C", "2a", 0.4417, 0.5936, 0.417], ["S", "2a", 0.1143, -0.0093, 0.8145], ["S", "2a", 0.2377, 0.3279, 0.8791], ["S", "2a", 0.2419, 0.6648, 0.9027]], "relaxed_in": "r²SCAN+rVV10", "starting_structure": "a measured one from the Crystallography Open Database"}, "ground_state": {"method": "r²SCAN+rVV10", "program": "our DFT code", "energy_above_hull_meV_per_atom": 168, "magnetic_order": "none"}, "notes_on_the_results": {"notes": ["The remaining notes are on the crystal's structure and ground state.", "Its volume ends 6% smaller than in the measured structure from which it began. The calculation leaves out thermal and zero-point expansion."]}, "run_times": {"this_property": ["Our DFT code, r²SCAN+rVV10 single point with density of states (66 atoms, 48 k-points, 320-point k-mesh for the density of states): 2.1 min on 16 vCPUs (AMD EPYC)."]}}